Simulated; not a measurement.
{"material": "amorphous Er₀.₆Sc₀.₄O₁.₅ on InAlAs₂", "family": "amorphous insulators on silicon, germanium and other cubic channels", "design": {"channel": "InAlAs2", "host": "Er", "guest": "Sc", "share": 0.4, "nitrogen": 0}, "what": "one periodic stack of amorphous Er₀.₆Sc₀.₄O₁.₅ and InAlAs₂(001), with two interfaces", "formula": "Al24Er34In24Sc22As40O96", "method": "A stack is periodic, with two abrupt interfaces on InAlAs₂(001), and has no native oxide, interlayer, hydrogen or fixed charge. Both of the channel's faces end in Al and In. The insulator has just enough extra anions to take the electrons of the faces' cut bonds. The channel is an unstrained, ordered cell of eight atoms, and not a random alloy. The insulator was melted and quenched between the faces by the learned potential PET-MAD, with every mass set to 25 u, under restraints that keep the channel whole, its back bonds free of anions, the anions apart and the film unpolarised. Then r²SCAN relaxed it for up to about eight steps at one k-point, with the channel's inner planes held, and lined up the two sides by the potentials at their atoms. The insulator's edges are medians over 6 cells of the glass alone, which PET-MAD quenched and r²SCAN relaxed. They are from PBE0 with 1/ε∞ of exact exchange, in one snapshot of PET-MAD's zero-point and 300 K vibrations. The channel's edges are HSE06's at r²SCAN's lattice, with the valence edge raised as spin–orbit coupling raises r²SCAN's. The code is our DFT code, but for the channel's lattice and spin–orbit shift and the glass's ε∞, which are VASP's.", "check_against_measurements": {"summary": "This method failed its check, against internal photoemission from one group on 12 channels and photoemission from seven groups on silicon. Between channels, a change in the insulator's conduction edge over the channel's valence edge was 0.68 eV off (root mean square), where 0.5 was allowed and predicting no change gives 0.70. A change of insulator was 0.69 eV off for electrons, against 0.64, and 0.87 for holes, against 0.92. Without silica, both were about twice as far off as predicting no change. Against internal photoemission, the conduction edges of insulators other than silica lay 0.5 eV too low on silicon, on average, and 0.5 eV too high on germanium. Barriers for holes were 0.7 eV too high on average, and Al₂O₃'s and HfO₂'s on silicon 0.9 to 2.3 eV too high. Nine of the alloy channels weren't compared, SiGe among them. The channel's gap, which the barrier for electrons subtracts, is unchecked, as are the density, the permittivity and the bonds.", "properties": {}}, "known_limit": "Where our DFT code holds a lanthanide's 4f shell in the core, it uses pslibrary's PAW files with an added f projector. That projector was set by agreement with VASP, so a repeat in VASP isn't wholly independent.", "caveats": ["The potential feels no long-range field, and it sets where the ions near the interface end up, and so the interface's dipole. Melting eight pairs again in r²SCAN moved their mean barriers by up to 0.7 eV, and the standard errors leave that out.", "A stack has a gap if r²SCAN gives it over 0.3 eV at its one k-point. The others are averaged in, and the mean is unsound if they are the majority.", "The learned potential treated Er as Y. DFT has Er with its 4f shell in the core, so the edges leave out any 4f levels.", "By our own rule, a cell is partly crystallised if its cations' strongest Bragg peak is over half a perfect crystal's. Glassy ones have 0.15 to 0.4 of it, and some lie between.", "The hybrid's gaps of these glasses can miss those of real films by about 2 eV either way. Silica's is 9.9 eV against a measured 8.9 (Afanas'ev and Stesmans, 2000)."], "this_stack": {"electron_barrier_ev": 1.621, "hole_barrier_ev": 2.786, "r2scan_gap_at_one_k_point_ev": 1.976}, "mean_of_all_stacks": {"electron_barrier_ev": 1.791, "hole_barrier_ev": 2.616, "percent_with_a_gap": 100.0}, "partly_crystallised": false, "strongest_bragg_peak_of_the_cations": 0.322, "mean_atom_of_the_channel_faces": {"bonds_to_insulator_anions": 2.125, "bonds_to_insulator_cations": 0.25, "bonds_along_the_face": 0.0, "share_with_under_four_bonds": 0.0}, "largest_force_left_ev_angstrom": 0.855, "quench_ps": 13.8, "structure_from_learned_potential": {"lattice_angstrom": [[11.771, 0.0, 0.0], [0.0, 11.771, 0.0], [0.0, 0.0, 33.406]], "sites_fractional": [["Al", 0.027, 0.0325, 0.4467], ["In", 0.2312, 0.2391, 0.4407], ["Al", 0.984, 0.5015, 0.4398], ["In", 0.2667, 0.7783, 0.4365], ["Al", 0.4974, 0.9583, 0.461], ["In", 0.7778, 0.2848, 0.4383], ["Al", 0.5235, 0.5419, 0.438], ["In", 0.7274, 0.7595, 0.4398], ["As", 0.1143, 0.3847, 0.3983], ["As", 0.3953, 0.1322, 0.4012], ["As", 0.1086, 0.8854, 0.3975], ["As", 0.3884, 0.6391, 0.3943], ["As", 0.6146, 0.3835, 0.3965], ["As", 0.8928, 0.1314, 0.3996], ["As", 0.6053, 0.8929, 0.3965], ["As", 0.8857, 0.6432, 0.3975], ["Al", 0.0039, 0.2541, 0.3531], ["In", 0.2583, 0.0106, 0.3543], ["Al", 0.0043, 0.7558, 0.3517], ["In", 0.2531, 0.5036, 0.3531], ["Al", 0.4992, 0.2515, 0.3531], ["In", 0.754, 0.0072, 0.3539], ["Al", 0.506, 0.7593, 0.3512], ["In", 0.7548, 0.5069, 0.3524], ["As", 0.1142, 0.125, 0.3083], ["As", 0.3858, 0.375, 0.3083], ["As", 0.1142, 0.625, 0.3083], ["As", 0.3858, 0.875, 0.3083], ["As", 0.6142, 0.125, 0.3083], ["As", 0.8858, 0.375, 0.3083], ["As", 0.6142, 0.625, 0.3083], ["As", 0.8858, 0.875, 0.3083], ["Al", 0.0, 0.0, 0.2643], ["In", 0.25, 0.25, 0.2643], ["Al", 0.0, 0.5, 0.2643], ["In", 0.25, 0.75, 0.2643], ["Al", 0.5, 0.0, 0.2643], ["In", 0.75, 0.25, 0.2643], ["Al", 0.5, 0.5, 0.2643], ["In", 0.75, 0.75, 0.2643], ["As", 0.1142, 0.375, 0.2202], ["As", 0.3858, 0.125, 0.2202], ["As", 0.1142, 0.875, 0.2202], ["As", 0.3858, 0.625, 0.2202], ["As", 0.6142, 0.375, 0.2202], ["As", 0.8858, 0.125, 0.2202], ["As", 0.6142, 0.875, 0.2202], ["As", 0.8858, 0.625, 0.2202], ["Al", 0.0, 0.25, 0.1762], ["In", 0.25, 0.0, 0.1762], ["Al", 0.0, 0.75, 0.1762], ["In", 0.25, 0.5, 0.1762], ["Al", 0.5, 0.25, 0.1762], ["In", 0.75, 0.0, 0.1762], ["Al", 0.5, 0.75, 0.1762], ["In", 0.75, 0.5, 0.1762], ["As", 0.1142, 0.125, 0.1321], ["As", 0.3858, 0.375, 0.1321], ["As", 0.1142, 0.625, 0.1321], ["As", 0.3858, 0.875, 0.1321], ["As", 0.6142, 0.125, 0.1321], ["As", 0.8858, 0.375, 0.1321], ["As", 0.6142, 0.625, 0.1321], ["As", 0.8858, 0.875, 0.1321], ["Al", 0.0037, 0.9994, 0.0868], ["In", 0.2515, 0.2519, 0.0864], ["Al", 0.9964, 0.5039, 0.0876], ["In", 0.2501, 0.7527, 0.0869], ["Al", 0.5049, 0.9997, 0.0865], ["In", 0.7501, 0.2482, 0.085], ["Al", 0.4964, 0.498, 0.087], ["In", 0.7527, 0.7497, 0.0874], ["As", 0.1153, 0.3862, 0.0436], ["As", 0.3921, 0.1265, 0.0429], ["As", 0.1195, 0.8779, 0.0401], ["As", 0.3855, 0.6258, 0.0431], ["As", 0.6106, 0.3766, 0.0401], ["As", 0.8937, 0.1232, 0.041], ["As", 0.624, 0.877, 0.0413], ["As", 0.8954, 0.6345, 0.0409], ["Al", 0.0273, 0.2425, 0.9995], ["In", 0.2461, 0.0185, 0.9972], ["Al", 0.0148, 0.7547, 0.9904], ["In", 0.2213, 0.5389, 0.9985], ["Al", 0.4993, 0.2485, 0.9939], ["In", 0.7979, 0.9588, 0.998], ["Al", 0.5094, 0.7438, 0.9989], ["In", 0.7283, 0.5347, 0.0037], ["O", 0.8024, 0.7541, 0.4993], ["O", 0.7061, 0.0698, 0.7313], ["Er", 0.6418, 0.6255, 0.913], ["O", 0.1777, 0.3951, 0.6865], ["O", 0.2898, 0.6127, 0.6835], ["O", 0.1414, 0.5705, 0.6111], ["O", 0.2967, 0.242, 0.8858], ["O", 0.6396, 0.8184, 0.5707], ["Er", 0.3278, 0.9938, 0.6982], ["O", 0.7675, 0.2947, 0.8095], ["O", 0.8318, 0.961, 0.5667], ["O", 0.405, 0.3821, 0.7108], ["O", 0.101, 0.9367, 0.6187], ["O", 0.9782, 0.9543, 0.4868], ["O", 0.6778, 0.8521, 0.7887], ["Sc", 0.4683, 0.517, 0.5314], ["O", 0.0469, 0.3166, 0.8714], ["Er", 0.77, 0.5262, 0.5958], ["O", 0.9385, 0.4223, 0.6404], ["O", 0.4956, 0.0813, 0.4932], ["Er", 0.3276, 0.6141, 0.6179], ["O", 0.126, 0.123, 0.4643], ["O", 0.5564, 0.0513, 0.8044], ["O", 0.2995, 0.0286, 0.9365], ["O", 0.1924, 0.7413, 0.4939], ["O", 0.0394, 0.6662, 0.6868], ["Sc", 0.9946, 0.3185, 0.5954], ["Er", 0.7987, 0.3763, 0.6859], ["Er", 0.9118, 0.2079, 0.8424], ["Er", 0.6386, 0.9212, 0.8474], ["O", 0.7723, 0.0184, 0.941], ["Sc", 0.4467, 0.1497, 0.8354], ["O", 0.3111, 0.2509, 0.4988], ["O", 0.7678, 0.5474, 0.8674], ["O", 0.5617, 0.1523, 0.9602], ["O", 0.9351, 0.6846, 0.7947], ["Sc", 0.4902, 0.1255, 0.6058], ["O", 0.6495, 0.1491, 0.5742], ["O", 0.7805, 0.1934, 0.6688], ["Er", 0.0282, 0.9827, 0.5539], ["O", 0.9095, 0.9967, 0.6648], ["Sc", 0.3231, 0.8086, 0.5245], ["Er", 0.1137, 0.0843, 0.7601], ["O", 0.7737, 0.5119, 0.9454], ["O", 0.2959, 0.1518, 0.8016], ["O", 0.8707, 0.7835, 0.721], ["Er", 0.9106, 0.4295, 0.9131], ["O", 0.683, 0.2498, 0.4896], ["Er", 0.423, 0.6062, 0.8387], ["O", 0.6038, 0.029, 0.6409], ["O", 0.5721, 0.5202, 0.8135], ["Er", 0.2012, 0.3194, 0.8313], ["O", 0.5213, 0.3504, 0.5382], ["O", 0.9423, 0.0123, 0.7643], ["O", 0.4254, 0.81, 0.9646], ["Er", 0.7285, 0.6819, 0.6882], ["Er", 0.0916, 0.1064, 0.6509], ["O", 0.3783, 0.8698, 0.6494], ["Sc", 0.6083, 0.1622, 0.6858], ["Sc", 0.9318, 0.4575, 0.5208], ["O", 0.2897, 0.4806, 0.8583], ["Sc", 0.3642, 0.2377, 0.7526], ["Er", 0.8584, 0.8521, 0.7829], ["Sc", 0.2716, 0.9283, 0.6047], ["O", 0.2639, 0.7625, 0.5783], ["O", 0.013, 0.7961, 0.5471], ["O", 0.2664, 0.492, 0.9406], ["Er", 0.6863, 0.1575, 0.9105], ["Sc", 0.2702, 0.5018, 0.7296], ["O", 0.4971, 0.677, 0.6352], ["O", 0.0117, 0.0796, 0.8832], ["O", 0.3834, 0.4324, 0.6242], ["O", 0.9939, 0.3072, 0.9542], ["O", 0.0044, 0.194, 0.7092], ["Er", 0.4937, 0.2776, 0.4786], ["O", 0.0721, 0.4949, 0.7419], ["Sc", 0.678, 0.2949, 0.5459], ["Sc", 0.3455, 0.0884, 0.5285], ["O", 0.5013, 0.248, 0.6487], ["O", 0.3628, 0.195, 0.5733], ["Sc", 0.9566, 0.6195, 0.739], ["Er", 0.6299, 0.9822, 0.5405], ["Er", 0.0176, 0.8447, 0.6774], ["Er", 0.437, 0.7069, 0.7055], ["Er", 0.3043, 0.2834, 0.6572], ["O", 0.6119, 0.6559, 0.9774], ["O", 0.6799, 0.4324, 0.6412], ["O", 0.5121, 0.5075, 0.8928], ["Er", 0.6527, 0.1973, 0.7763], ["O", 0.8248, 0.5383, 0.7168], ["O", 0.793, 0.6915, 0.6271], ["O", 0.4942, 0.2837, 0.7924], ["O", 0.0564, 0.2381, 0.7915], ["O", 0.8382, 0.8197, 0.8571], ["O", 0.4499, 0.9798, 0.5696], ["O", 0.8873, 0.4074, 0.4628], ["Er", 0.2571, 0.3454, 0.5595], ["O", 0.1373, 0.9637, 0.7057], ["O", 0.4725, 0.1074, 0.722], ["O", 0.8315, 0.3646, 0.5609], ["O", 0.1262, 0.1444, 0.9812], ["O", 0.6436, 0.3134, 0.7216], ["O", 0.0708, 0.3927, 0.5461], ["O", 0.5534, 0.7708, 0.8778], ["O", 0.3042, 0.7268, 0.8752], ["Er", 0.6555, 0.3976, 0.8524], ["Er", 0.1206, 0.192, 0.917], ["O", 0.154, 0.2771, 0.6142], ["Er", 0.5705, 0.9394, 0.7456], ["O", 0.4844, 0.0257, 0.8818], ["O", 0.7969, 0.2958, 0.8903], ["O", 0.224, 0.9784, 0.5456], ["Er", 0.7956, 0.0764, 0.6177], ["O", 0.3044, 0.5218, 0.5511], ["O", 0.0265, 0.5737, 0.4836], ["Sc", 0.079, 0.5197, 0.6614], ["Sc", 0.8882, 0.6542, 0.8507], ["Sc", 0.6134, 0.7158, 0.5189], ["O", 0.2469, 0.3647, 0.769], ["O", 0.0066, 0.5836, 0.8844], ["O", 0.4533, 0.4625, 0.4737], ["Er", 0.5365, 0.4594, 0.7556], ["O", 0.5734, 0.5658, 0.7035], ["O", 0.5997, 0.8192, 0.6902], ["O", 0.2363, 0.1756, 0.7161], ["O", 0.968, 0.1463, 0.5974], ["O", 0.9151, 0.5895, 0.5573], ["O", 0.4032, 0.8665, 0.7377], ["O", 0.7712, 0.0564, 0.8602], ["O", 0.4045, 0.2999, 0.9573], ["O", 0.5379, 0.25, 0.8774], ["Sc", 0.3777, 0.4028, 0.9089], ["Sc", 0.8687, 0.0865, 0.7126], ["O", 0.4482, 0.6929, 0.5214], ["O", 0.9256, 0.8472, 0.9636], ["O", 0.2857, 0.0825, 0.6402], ["Er", 0.1821, 0.6115, 0.9019], ["Er", 0.9886, 0.7695, 0.4829], ["Sc", 0.5192, 0.4326, 0.6613], ["Er", 0.8961, 0.9472, 0.9021], ["Sc", 0.4167, 0.1475, 0.9234], ["Er", 0.1223, 0.6287, 0.5513], ["O", 0.3887, 0.5867, 0.7631], ["O", 0.6184, 0.6334, 0.4605], ["O", 0.6, 0.8775, 0.4882], ["O", 0.1147, 0.6658, 0.9666], ["Er", 0.3972, 0.8625, 0.9069], ["O", 0.6371, 0.5657, 0.5498], ["Sc", 0.5421, 0.8383, 0.6305], ["Er", 0.8332, 0.774, 0.5684], ["Sc", 0.0983, 0.3293, 0.7372], ["O", 0.3637, 0.8976, 0.4702]]}, "structure_after_r2scan": {"lattice_angstrom": [[11.771, 0.0, 0.0], [0.0, 11.771, 0.0], [0.0, 0.0, 33.406]], "sites_fractional": [["Al", 0.0335, 0.0118, 0.4513], ["In", 0.2256, 0.2257, 0.4438], ["Al", 0.9798, 0.4876, 0.4421], ["In", 0.2629, 0.7633, 0.4402], ["Al", 0.4956, 0.9342, 0.467], ["In", 0.7722, 0.2724, 0.4387], ["Al", 0.5236, 0.5205, 0.4403], ["In", 0.7246, 0.7436, 0.4435], ["As", 0.1124, 0.3744, 0.4004], ["As", 0.395, 0.1314, 0.4023], ["As", 0.113, 0.8765, 0.3991], ["As", 0.3886, 0.6281, 0.3974], ["As", 0.6172, 0.3765, 0.3957], ["As", 0.8964, 0.1201, 0.4028], ["As", 0.6036, 0.882, 0.4003], ["As", 0.8879, 0.6369, 0.4], ["Al", 0.0005, 0.2484, 0.3543], ["In", 0.2575, 0.0077, 0.3553], ["Al", 0.0026, 0.7525, 0.3527], ["In", 0.2496, 0.4986, 0.3543], ["Al", 0.4969, 0.2499, 0.3532], ["In", 0.7506, 0.0025, 0.3559], ["Al", 0.5015, 0.7536, 0.3529], ["In", 0.7544, 0.5052, 0.3529], ["As", 0.1142, 0.125, 0.3083], ["As", 0.3858, 0.375, 0.3083], ["As", 0.1142, 0.625, 0.3083], ["As", 0.3858, 0.875, 0.3083], ["As", 0.6142, 0.125, 0.3083], ["As", 0.8858, 0.375, 0.3083], ["As", 0.6142, 0.625, 0.3083], ["As", 0.8858, 0.875, 0.3083], ["Al", 0.0, 0.0, 0.2643], ["In", 0.25, 0.25, 0.2643], ["Al", 0.0, 0.5, 0.2643], ["In", 0.25, 0.75, 0.2643], ["Al", 0.5, 0.0, 0.2643], ["In", 0.75, 0.25, 0.2643], ["Al", 0.5, 0.5, 0.2643], ["In", 0.75, 0.75, 0.2643], ["As", 0.1142, 0.375, 0.2202], ["As", 0.3858, 0.125, 0.2202], ["As", 0.1142, 0.875, 0.2202], ["As", 0.3858, 0.625, 0.2202], ["As", 0.6142, 0.375, 0.2202], ["As", 0.8858, 0.125, 0.2202], ["As", 0.6142, 0.875, 0.2202], ["As", 0.8858, 0.625, 0.2202], ["Al", 0.0, 0.25, 0.1762], ["In", 0.25, 0.0, 0.1762], ["Al", 0.0, 0.75, 0.1762], ["In", 0.25, 0.5, 0.1762], ["Al", 0.5, 0.25, 0.1762], ["In", 0.75, 0.0, 0.1762], ["Al", 0.5, 0.75, 0.1762], ["In", 0.75, 0.5, 0.1762], ["As", 0.1142, 0.125, 0.1321], ["As", 0.3858, 0.375, 0.1321], ["As", 0.1142, 0.625, 0.1321], ["As", 0.3858, 0.875, 0.1321], ["As", 0.6142, 0.125, 0.1321], ["As", 0.8858, 0.375, 0.1321], ["As", 0.6142, 0.625, 0.1321], ["As", 0.8858, 0.875, 0.1321], ["Al", 0.0047, 0.9968, 0.0862], ["In", 0.2534, 0.2494, 0.0864], ["Al", 0.9989, 0.5008, 0.0871], ["In", 0.2528, 0.749, 0.0867], ["Al", 0.5066, 0.9959, 0.0862], ["In", 0.752, 0.2454, 0.0852], ["Al", 0.4993, 0.4939, 0.0867], ["In", 0.7537, 0.7478, 0.0869], ["As", 0.1159, 0.3802, 0.043], ["As", 0.3903, 0.1196, 0.0431], ["As", 0.118, 0.8696, 0.0399], ["As", 0.386, 0.6191, 0.0431], ["As", 0.6103, 0.3684, 0.0398], ["As", 0.8924, 0.1183, 0.0404], ["As", 0.6225, 0.87, 0.0399], ["As", 0.896, 0.6302, 0.0407], ["Al", 0.029, 0.2343, 0.9992], ["In", 0.2453, 0.0079, 0.9973], ["Al", 0.0162, 0.7452, 0.9891], ["In", 0.2228, 0.5326, 0.9978], ["Al", 0.4998, 0.2353, 0.9941], ["In", 0.7995, 0.9495, 0.9976], ["Al", 0.5125, 0.7292, 0.9978], ["In", 0.7323, 0.5239, 0.0034], ["O", 0.803, 0.7289, 0.5032], ["O", 0.6949, 0.043, 0.7317], ["Er", 0.6383, 0.6036, 0.9122], ["O", 0.1792, 0.3677, 0.6902], ["O", 0.2854, 0.5846, 0.6843], ["O", 0.1333, 0.5389, 0.6143], ["O", 0.2861, 0.2235, 0.8896], ["O", 0.6446, 0.7836, 0.573], ["Er", 0.3149, 0.9693, 0.7021], ["O", 0.761, 0.2674, 0.8111], ["O", 0.829, 0.9286, 0.5707], ["O", 0.4074, 0.3488, 0.7133], ["O", 0.0885, 0.902, 0.6218], ["O", 0.9836, 0.9306, 0.491], ["O", 0.6681, 0.8295, 0.7895], ["Sc", 0.4654, 0.4874, 0.5345], ["O", 0.0389, 0.2964, 0.8708], ["Er", 0.7757, 0.4908, 0.5991], ["O", 0.9284, 0.3954, 0.6406], ["O", 0.4866, 0.0584, 0.4981], ["Er", 0.3174, 0.5788, 0.6194], ["O", 0.138, 0.097, 0.4702], ["O", 0.5562, 0.0306, 0.8049], ["O", 0.3062, 0.0021, 0.9379], ["O", 0.1879, 0.7168, 0.4968], ["O", 0.0292, 0.6346, 0.6915], ["Sc", 0.9931, 0.2896, 0.597], ["Er", 0.7998, 0.3533, 0.6894], ["Er", 0.9059, 0.1867, 0.8442], ["Er", 0.6385, 0.9038, 0.8475], ["O", 0.7676, 0.0014, 0.9404], ["Sc", 0.4517, 0.1327, 0.8367], ["O", 0.3041, 0.2333, 0.5026], ["O", 0.7655, 0.5234, 0.8682], ["O", 0.5622, 0.1387, 0.9607], ["O", 0.9219, 0.6513, 0.7933], ["Sc", 0.4962, 0.1029, 0.6034], ["O", 0.6541, 0.1223, 0.5735], ["O", 0.7794, 0.1685, 0.6707], ["Er", 0.0215, 0.9494, 0.5579], ["O", 0.8991, 0.9644, 0.6654], ["Sc", 0.3183, 0.7762, 0.529], ["Er", 0.0922, 0.0512, 0.7588], ["O", 0.7744, 0.4957, 0.9451], ["O", 0.3009, 0.1441, 0.8072], ["O", 0.8509, 0.7503, 0.7199], ["Er", 0.9052, 0.4109, 0.9118], ["O", 0.6738, 0.2367, 0.4895], ["Er", 0.4147, 0.569, 0.8354], ["O", 0.6079, 0.0095, 0.6413], ["O", 0.5744, 0.495, 0.8132], ["Er", 0.1951, 0.2919, 0.8319], ["O", 0.5117, 0.3177, 0.5427], ["O", 0.9278, 0.9745, 0.7634], ["O", 0.4232, 0.7875, 0.9637], ["Er", 0.7059, 0.6563, 0.6854], ["Er", 0.0789, 0.0714, 0.6527], ["O", 0.3659, 0.848, 0.6551], ["Sc", 0.6034, 0.1353, 0.6865], ["Sc", 0.9328, 0.4299, 0.5228], ["O", 0.2831, 0.4542, 0.8581], ["Sc", 0.361, 0.2133, 0.7553], ["Er", 0.8445, 0.8175, 0.7817], ["Sc", 0.2591, 0.8989, 0.6094], ["O", 0.2552, 0.7297, 0.5822], ["O", 0.0099, 0.766, 0.5504], ["O", 0.266, 0.4789, 0.9404], ["Er", 0.6804, 0.1368, 0.9101], ["Sc", 0.2883, 0.4673, 0.7286], ["O", 0.4787, 0.6648, 0.6332], ["O", 0.0024, 0.0637, 0.886], ["O", 0.3726, 0.3966, 0.6265], ["O", 0.9933, 0.2964, 0.9534], ["O", 0.0024, 0.1517, 0.7114], ["Er", 0.4862, 0.2516, 0.4823], ["O", 0.9979, 0.4307, 0.7293], ["Sc", 0.675, 0.2733, 0.5461], ["Sc", 0.3245, 0.0641, 0.5259], ["O", 0.492, 0.2166, 0.6494], ["O", 0.3519, 0.1526, 0.5746], ["Sc", 0.924, 0.5844, 0.7376], ["Er", 0.6361, 0.9456, 0.5459], ["Er", 0.0043, 0.8124, 0.6801], ["Er", 0.4256, 0.6948, 0.7007], ["Er", 0.2958, 0.2478, 0.6601], ["O", 0.6141, 0.6404, 0.9762], ["O", 0.6779, 0.4049, 0.6441], ["O", 0.51, 0.4862, 0.8916], ["Er", 0.6494, 0.1742, 0.7759], ["O", 0.7772, 0.516, 0.72], ["O", 0.7911, 0.6557, 0.6284], ["O", 0.4979, 0.2635, 0.7924], ["O", 0.0513, 0.2029, 0.7934], ["O", 0.8402, 0.7994, 0.8554], ["O", 0.4662, 0.9373, 0.5801], ["O", 0.8837, 0.3913, 0.4644], ["Er", 0.2574, 0.3168, 0.5646], ["O", 0.1256, 0.9304, 0.7074], ["O", 0.4635, 0.0819, 0.7233], ["O", 0.8322, 0.335, 0.562], ["O", 0.1273, 0.1357, 0.9807], ["O", 0.642, 0.2885, 0.722], ["O", 0.0731, 0.3651, 0.549], ["O", 0.5669, 0.7624, 0.8835], ["O", 0.3135, 0.6989, 0.8749], ["Er", 0.6527, 0.3748, 0.8525], ["Er", 0.1105, 0.1805, 0.9171], ["O", 0.1496, 0.2496, 0.6181], ["Er", 0.5605, 0.9145, 0.7466], ["O", 0.4903, 0.0083, 0.8834], ["O", 0.7924, 0.2746, 0.8911], ["O", 0.221, 0.9465, 0.5503], ["Er", 0.7928, 0.0524, 0.6191], ["O", 0.3015, 0.4925, 0.5549], ["O", 0.023, 0.5528, 0.4874], ["Sc", 0.0701, 0.4865, 0.6659], ["Sc", 0.8857, 0.631, 0.851], ["Sc", 0.6139, 0.6825, 0.5222], ["O", 0.2314, 0.3477, 0.7702], ["O", 0.0064, 0.5612, 0.8842], ["O", 0.4585, 0.4364, 0.4763], ["Er", 0.548, 0.4404, 0.7545], ["O", 0.5482, 0.5443, 0.7], ["O", 0.5882, 0.7987, 0.6907], ["O", 0.23, 0.146, 0.7213], ["O", 0.965, 0.1155, 0.5995], ["O", 0.9157, 0.5593, 0.5608], ["O", 0.3946, 0.8422, 0.7399], ["O", 0.7676, 0.0352, 0.8614], ["O", 0.4035, 0.2843, 0.9581], ["O", 0.535, 0.2342, 0.8784], ["Sc", 0.3739, 0.3823, 0.9092], ["Sc", 0.8564, 0.0543, 0.7126], ["O", 0.4478, 0.6626, 0.5257], ["O", 0.926, 0.8389, 0.963], ["O", 0.2632, 0.0528, 0.6449], ["Er", 0.1834, 0.5907, 0.9005], ["Er", 0.9877, 0.745, 0.4871], ["Sc", 0.5143, 0.3983, 0.6622], ["Er", 0.8888, 0.9298, 0.9011], ["Sc", 0.4128, 0.1276, 0.9247], ["Er", 0.1163, 0.5986, 0.555], ["O", 0.3905, 0.5505, 0.7671], ["O", 0.6184, 0.6129, 0.463], ["O", 0.5981, 0.8523, 0.4931], ["O", 0.1159, 0.6555, 0.9651], ["Er", 0.4053, 0.8391, 0.9064], ["O", 0.639, 0.5287, 0.5523], ["Sc", 0.5265, 0.8258, 0.6276], ["Er", 0.8322, 0.7399, 0.5711], ["Sc", 0.0907, 0.2951, 0.7376], ["O", 0.3602, 0.8772, 0.4769]]}, "definitions": "The barrier for holes is the channel's valence edge less the insulator's, and that for electrons is the insulator's conduction edge less the channel's. By our own rule, the glass's valence edge passes over one filled level for every 20 anions, which in oxides usually puts it 0.2 to 0.7 eV under the highest, and with nitrogen can put it further. Its conduction edge passes over up to as many empty levels that are spread over fewer than ten atoms.", "run_times": ["r²SCAN and HSE06 on the channel's crystal in our DFT code (8 atoms): 322 s on 16 vCPUs (Intel Xeon).", "melt, quench and vibrations of the glass with PET-MAD, 6 runs (100 atoms): 1,440 to 1,552 s each on 4 vCPUs (AMD EPYC).", "r²SCAN relaxation of the glass in our DFT code, 6 runs (100 atoms): 125 to 453 s each on 16 vCPUs (AMD EPYC, Intel Xeon).", "levels of the glass in our DFT code, once with HSE06 and twice with dielectric-dependent PBE0, 6 runs (100 atoms): 222 to 669 s each on 16 vCPUs (AMD EPYC, Intel Xeon).", "melt and quench of the insulator on the channel with PET-MAD, 10 runs (240 atoms): 545 to 1,238 s each on 16 vCPUs (AMD EPYC, Intel Xeon).", "r²SCAN relaxation of the stack in our DFT code, 10 runs (240 atoms): 310 to 1,256 s each on 16 vCPUs (Intel Xeon)."]}